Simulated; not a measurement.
{"formula": "CsTlSb", "space_group": "P-1", "property": "plasma frequency and Fermi velocity", "method": {"name": "r²SCAN+rVV10", "program": "The DFT code and BoltzTraP2 26.3.1", "known_error": "In our tests on 28 metals, its plasma frequencies missed the measured ones by 13% in the median and were mostly too high, most of all in the magnets Fe and FeSn, at 1.7 and 2.6 times the measured."}, "notes": ["BoltzTraP2 interpolated the bands from 10036 irreducible k-points. The sums over the Fermi surface are at 300 K, without spin–orbit coupling. The plasma frequency is Drude's, unscreened. All electrons are taken to have one mean free path λ, which isn't calculated. Correlations that make electrons heavier are left out."], "caution": "Some of these results are doubtful; see the notes after them.", "structure": {"cell": {"a": 4.803, "b": 7.787, "c": 7.754, "alpha": 115.16, "beta": 107.07, "gamma": 92.05}, "sites": [["Cs", "2i", 0.1565, 0.1276, 0.3166], ["Tl", "2i", 0.1307, 0.5845, 0.2614], ["Sb", "2i", 0.4803, 0.6909, 0.0205]], "relaxed_in": "r²SCAN+rVV10", "starting_structure": "a calculated one from the Alexandria database"}, "values": {"plasma_frequency_eV": 0.33, "rms_fermi_velocity_1e5_m_per_s": 3.0, "resistivity_times_mean_free_path_1e-16_ohm_m2": null, "lowest_plasma_frequency_eV": 0.16, "highest_plasma_frequency_eV": 0.52, "resistivity_times_mean_free_path_along_best_axis_1e-16_ohm_m2": 689, "resistivity_times_mean_free_path_along_worst_axis_1e-16_ohm_m2": null}, "ground_state": {"method": "r²SCAN+rVV10", "program": "dft", "energy_above_hull_meV_per_atom": 34, "magnetic_order": "none"}, "notes_on_the_results": {"notes": ["The plasma frequency is 0.52 eV at 5° from a, 0.21 at 12° from [01−1] and 0.16 at 17° from [011], with a root mean square of 0.33. On their own k-mesh, these sums have 0.020 states per eV and atom at the Fermi level.", "The resistivity times λ is 689 × 10⁻¹⁶ Ω m² at 3° from a, 2900 at 18° from [01−1] and 5300 at 17° from the normal to the ac plane, with a harmonic mean of 1500. A product of over 999 isn't given as a value, since it is only rough, and the k-mesh's noise can make it far too low.", "A plasma frequency under 0.2 eV may be mostly the k-mesh's noise.", "In this method it has few carriers, whose number rests on a slight overlap of the bands, so these figures are only rough.", "The remaining notes are on the crystal's structure and ground state.", "The crystal lies 34 meV per atom above another structure of this formula, one built by analogy with a form of RbTlSb, in space group C2/m.", "The ground state's bands, in r²SCAN+rVV10, touch or overlap only slightly, and that functional can close a real gap."]}, "run_times": {"this_property": ["r²SCAN+rVV10 single point with band energies, 11 runs (6 atoms, 200 k-points): from 12 s (bands at 151 k-points) to 1.8 min (bands at 3,345 k-points) on 16 vCPUs (Intel Xeon), summing to 8.2 min.", "BoltzTraP2, band interpolation and Boltzmann transport, 3 runs (6 atoms, 3 bands): from 2 s (482 irreducible k-points) to 7 s (1,255 irreducible k-points) on 4 vCPUs (Intel Xeon), summing to 12 s.", "BoltzTraP2, band interpolation and Boltzmann transport, 2 runs (6 atoms, 3 bands): 26 s (3,673 irreducible k-points) and 4.0 min (10,036 irreducible k-points) on 32 vCPUs.", "Together these used 4.6 vCPU-hours."]}}